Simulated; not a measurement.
{"title": "On β-PbF₂(111), one Pb atom takes 2 Me₂amd in exchange for the surface's halide", "sort": "ligand exchange", "process": "A model of a step in thermal atomic layer etching. Materials and reagents are varied systematically, so this pair needn't be a known or workable etch.", "surface": "β-PbF₂(111). The reacting atom is one of the top Pb atoms, chosen for its low coordination. It starts with 7 F as neighbours, of which no F is terminal.", "notation": "Each energy is that of its equation's right side less the left, so it's negative where energy is released. What isn't in square brackets is a gas. Me₂amd is N,N'-dimethylacetamidinate.", "series": [{"series": "On fluorides and fluorinated surfaces, a metal atom takes 2 Me₂amd in exchange for the surface's halide", "what_changes": "the surface", "here": "β-PbF₂(111)"}, {"series": "On the (111) face of a fluorite difluoride, a metal atom takes 2 Me₂amd in exchange for the surface's halide", "what_changes": "the compound", "here": "PbF₂"}, {"series": "On β-PbF₂(111), one Pb atom takes 2 of an anionic ligand in exchange for the surface's halide", "what_changes": "the ligand", "here": "Me₂amd"}, {"series": "On β-PbF₂(111), one Pb atom takes one Me₂amd after another", "what_changes": "their number", "here": 2}, {"series": "On fluorides and fluorinated surfaces, a metal atom takes as many Me₂amd as its valence", "what_changes": "the surface", "here": "β-PbF₂(111)"}], "method": {"slab": "The slab was cut from the crystal, at r²SCAN+rVV10's lattice, as a stoichiometric and nonpolar one whose ending the learned potential PET-MAD chose. Both its sides were relaxed in r²SCAN+rVV10 before its lowest atoms were held. For this record DFT relaxed all but the 18 held atoms of the slab's 81 (Pb₂₇F₅₄), in a periodic cell of 12.50 by 12.50 Å at 60° (1.35 nm²) that is 27.5 Å high.", "dft": "Plane-wave PAW DFT in our DFT code, with a cutoff of 570 eV (around which the plane waves fade out), the Γ point alone, Gaussian smearing of 0.02 eV and a dipole correction. Each gas is one molecule in a box, at the same cutoff. Structures were converged on r²SCAN+rVV10's own forces, to 0.03 eV/Å unless a doubt says otherwise, by our optimiser, in which a learned potential only chooses the next point. Each energy is then a single point with a search for lower electronic states, magnetic ones included. The values in HSE06-D3(BJ), rev-vdW-DF2, RPBE and ωB97M-V are such single points on r²SCAN+rVV10's structures, and not those methods' own minima or saddles. RPBE has no dispersion term, so can put a state that dispersion binds, as it does a large adsorbed molecule, far too high.", "search": "Each changed surface was searched with the potential PET-MAD-S 1.6, learned from r²SCAN without spin, with D3(BJ) added, in 144 to 528 relaxations from random starts, short hot dynamics, ligands placed anew and hops of anions. Only forms in which every ligand is whole and bonded to the reacting atom, and no other metal atom has moved by over 1.6 Å, were counted. Those counts include a deeper search, from new starts and with more moves of anions, for the surface with 2 Me₂amd on its Pb atom and 2 F fewer and the surface without its Pb atom and 2 F. The vacancy was also searched without the limit on moves, which gained 0.1 eV at most. Molecules' shapes and spins were searched with the learned potential OrbMol-v2. DFT relaxed the lowest one or few of each, and its own lowest is given. A lower form may exist.", "crystal": "The bulk crystal is PbF₂ in the space group Fm-3m, relaxed in r²SCAN+rVV10, with a 6×6×6 mesh of k-points."}, "known_errors": ["This sort missed our check against the temperatures at which chlorosilanes and TiCl₄ begin to etch fluoride powders, which tests only an order. Over 17 cases, the energy of an atom's whole removal from one flat face in r²SCAN+rVV10 put 28 of 38 like pairs (74%) in the measured order, where the mark was 75% and chance gives 50%. Those cases rest on seven slabs, and no other ligand or sort of surface was tested.", "A search with twice the effort and another seed led DFT to a form of one of the changed surfaces over 0.1 eV lower in 11 of 46 repeated cases (by up to 1.33 eV). Those repeats were made without any deeper search. On halides, slabs with 1.5 to 2.1 times the atoms changed 12 cases' energies by 0.076 eV on average (2.1% of their mean size), and by at most 0.22. VASP, on the same structures and where it found the same total moments, changed 26 cases' energies by 0.035 eV on average (1.3% of their mean size), and by at most 0.18. A finer k-mesh changed 24 cases' energies by 0.007 eV on average (0.2% of their mean size), and by at most 0.08.", "With two or more ligands on the atom, one search alone can miss a far lower form. ", "Molecules and crystals passed our check of the changes between like cases, against measured or tabulated enthalpies, which include the vibrations that these energies lack. r²SCAN+rVV10's mean errors, with their shares of the enthalpies' mean size, were 0.17 eV (5%) for 19 sublimations of halides, 0.10 eV (9%) for 13 gaseous dimers and adducts, 0.31 eV (33%) for 9 gas reactions that each exchange two to four F for Cl (half of it from InF₃ alone) and 0.33 eV (35%) for 4 reactions that form gaseous acetylacetonates. In the first two groups its values mostly lie above the enthalpies. On r²SCAN+rVV10's structures the four shares were 4, 8, 50 and 52% in HSE06-D3(BJ); 11, 10, 39 and 46% in rev-vdW-DF2; 43, 42, 41 and 53% in RPBE; 4, 5, 35 and 24% in ωB97M-V.", "Energies are electronic ones, extrapolated to no smearing, with no zero-point, thermal or entropy terms and no spin–orbit coupling. They hold for this slab and coverage, and the slab's size wasn't varied for this case.", "These are differences between minima. No barrier was calculated, nor any decomposition of the ligands, and each gas is the one written molecule, though some would condense or form larger ones."], "doubts": ["Some of these results are doubtful; see the notes after them."], "values": [{"quantity": "energy to take up the last ligand from its acid", "definition": "[the surface with 1 Me₂amd on its Pb atom and 1 F fewer] + H(Me₂amd) → [the surface with 2 Me₂amd on its Pb atom and 2 F fewer] + HF", "eV": {"r²SCAN+rVV10": 0.77, "HSE06-D3(BJ)": 0.57, "rev-vdW-DF2": 0.7, "RPBE": 1.52, "ωB97M-V": 0.72}, "agreement": "The 4 methods with dispersion agree on the sign, and span 0.20 eV, or 26% of r²SCAN+rVV10's value. RPBE, without dispersion, has the same sign as r²SCAN+rVV10."}, {"quantity": "energy for the atom to leave with its ligands", "definition": "[the surface with 2 Me₂amd on its Pb atom and 2 F fewer] → [the surface without its Pb atom and 2 F] + Pb(Me₂amd)₂", "eV": {"r²SCAN+rVV10": 1.86, "HSE06-D3(BJ)": 2.13, "rev-vdW-DF2": 1.9, "RPBE": -0.07, "ωB97M-V": 1.95}, "agreement": "The 4 methods with dispersion agree on the sign, and span 0.27 eV, or 15% of r²SCAN+rVV10's value. RPBE, without dispersion, has the opposite sign to r²SCAN+rVV10."}, {"quantity": "energy for the atom to leave as its plain halide", "definition": "[the starting surface] → [the surface without its Pb atom and 2 F] + PbF₂", "eV": {"r²SCAN+rVV10": 2.88, "HSE06-D3(BJ)": 3.24, "rev-vdW-DF2": 3.33, "RPBE": 2.96, "ωB97M-V": 2.92}, "agreement": "The 4 methods with dispersion agree on the sign, and span 0.45 eV, or 16% of r²SCAN+rVV10's value. RPBE, without dispersion, has the same sign as r²SCAN+rVV10."}, {"quantity": "energy of the whole removal from this site", "definition": "[the starting surface] + 2 H(Me₂amd) → [the surface without its Pb atom and 2 F] + Pb(Me₂amd)₂ + 2 HF", "eV": {"r²SCAN+rVV10": 3.32, "HSE06-D3(BJ)": 3.58, "rev-vdW-DF2": 3.83, "RPBE": 3.91, "ωB97M-V": 3.41}, "agreement": "The 4 methods with dispersion agree on the sign, and span 0.51 eV, or 15% of r²SCAN+rVV10's value. RPBE, without dispersion, has the same sign as r²SCAN+rVV10."}, {"quantity": "energy of the whole removal from the bulk crystal", "definition": "[one Pb atom's share of the bulk crystal] + 2 H(Me₂amd) → Pb(Me₂amd)₂ + 2 HF", "eV": {"r²SCAN+rVV10": 3.05, "HSE06-D3(BJ)": 2.84, "rev-vdW-DF2": 2.81, "RPBE": 2.38, "ωB97M-V": 3.04}, "agreement": "The 4 methods with dispersion agree on the sign, and span 0.24 eV, or 8% of r²SCAN+rVV10's value. RPBE, without dispersion, has the same sign as r²SCAN+rVV10."}], "notes": ["With 1 Me₂amd, 1 of the surface's own F has gone to a new site, and that state's energy includes this, on which the methods can differ much.", "With 2 Me₂amd, 1 of the surface's own F has gone to a new site, and that state's energy includes this, on which the methods can differ much."], "states": {"about": "All of these are r²SCAN+rVV10's, unless a key names another method. An atom's number is its place in the cell, and a bonded neighbour is any atom within about 1.3 times the sum of the covalent radii. A slab's gap and edges are those of the whole thin slab at its k-points, surface states and underside included, so they aren't the material's own. Where a molecule has no bound empty level, its LUMO is a state of its box. The dipole is the whole cell's, and is positive where its positive end is on top. Numbers differ from state to state. Positions are those of the reacting atom, its ligands and their bonded neighbours, or of the atoms around a vacancy, with the vacuum along +z.", "each": [{"state": "the starting surface", "formula": "Pb₂₇F₅₄", "bonded_neighbours_Å": {"Pb26": "F46 2.46, F64 2.48, F66 2.49, F72 2.50, F51 2.57, F37 2.57, F59 2.57"}, "bonds_that_tie_it_to_the_surface_Å": {"Pb26": [2.46, 2.48, 2.49, 2.5, 2.57, 2.57, 2.57]}, "bader_charges_e": {"Pb26": 1.61}, "gap_eV": {"r²SCAN+rVV10": 4.77, "HSE06-D3(BJ)": 5.63}, "band_edges_from_the_vacuum_eV": {"r²SCAN+rVV10": {"highest_filled": -6.68, "lowest_empty": -1.91}, "HSE06-D3(BJ)": {"highest_filled": -7.22, "lowest_empty": -1.59}}, "dipole_e_Å": 0.02, "positions_Å": "Pb26 4.16 7.22 13.39; F37 2.08 8.42 12.50; F46 4.16 7.21 10.93; F51 6.25 8.42 12.49; F59 4.17 4.81 12.49; F64 4.16 9.62 14.04; F66 2.08 6.01 14.03; F72 6.25 6.01 14.04"}, {"state": "the surface with 1 Me₂amd on its Pb atom and 1 F fewer", "formula": "Pb₂₇C₄H₉N₂F₅₃", "other_starts_relaxed_by_dft_lie_higher_by_eV": [0.15, 0.25, 0.25], "bonded_neighbours_Å": {"Pb26": "F65 2.38, F63 2.38, F50 2.47, F45 2.50, F71 2.62, F58 2.63, N81 2.64"}, "bonds_that_tie_it_to_the_surface_Å": {"Pb26": [2.38, 2.38, 2.47, 2.5, 2.62, 2.63]}, "ligands'_bonds_to_metal_atoms_Å": ["Me₂amd: N81–Pb26 2.64, N85–Pb24 2.51"], "rise_from_its_starting_place_Å": -0.17, "bader_charges_e": {"Pb26": 1.55, "N81": -1.26, "N85": -1.27, "sum over the ligands": -0.69}, "gap_eV": {"r²SCAN+rVV10": 3.35, "HSE06-D3(BJ)": 4.05}, "dipole_e_Å": 0.62}, {"state": "the surface with 2 Me₂amd on its Pb atom and 2 F fewer", "formula": "Pb₂₇C₈H₁₈N₄F₅₂", "other_starts_relaxed_by_dft_lie_higher_by_eV": [0.23, 0.3, 0.3], "bonded_neighbours_Å": {"Pb26": "F65 2.40, F70 2.49, F51 2.63, N84 2.50, N99 2.63"}, "bonds_that_tie_it_to_the_surface_Å": {"Pb26": [2.4, 2.49, 2.63]}, "ligands'_bonds_to_metal_atoms_Å": ["Me₂amd: N80–Pb19 2.60, N84–Pb26 2.50", "Me₂amd: N95–Pb24 2.75, N99–Pb26 2.63"], "rise_from_its_starting_place_Å": 0.03, "bader_charges_e": {"Pb26": 1.48, "N80": -1.26, "N84": -1.26, "N95": -1.26, "N99": -1.25, "sum over the ligands": -1.39}, "gap_eV": {"r²SCAN+rVV10": 3.42, "HSE06-D3(BJ)": 4.12}, "band_edges_from_the_vacuum_eV": {"r²SCAN+rVV10": {"highest_filled": -4.52, "lowest_empty": -1.1}, "HSE06-D3(BJ)": {"highest_filled": -4.97, "lowest_empty": -0.86}}, "dipole_e_Å": 0.77, "positions_Å": "Pb19 6.19 3.69 13.26; Pb26 4.14 7.28 13.42; F51 6.32 8.48 12.56; F65 2.55 5.77 12.43; F70 5.54 5.64 12.17; N80 4.55 4.29 15.20; C81 4.10 3.10 15.89; C82 5.08 5.28 15.91; C83 5.18 5.23 17.42; N84 5.55 6.35 15.26; C85 6.16 7.42 16.02; H86 3.19 3.26 16.49; H87 3.85 2.34 15.15; H88 4.86 2.65 16.55; H89 4.86 6.17 17.86; H90 6.23 5.09 17.72; H91 4.60 4.42 17.85; H92 6.44 8.23 15.34; H93 5.49 7.86 16.78; H94 7.08 7.10 16.54; N95 3.30 9.35 15.25; C96 3.86 10.46 16.01; C97 2.72 8.37 15.93; C98 2.60 8.46 17.44; N99 2.26 7.31 15.26; C100 1.71 6.19 16.01; H101 4.76 10.17 16.57; H102 4.15 11.26 15.33; H103 3.16 10.91 16.73; H104 1.89 9.25 17.70; H105 2.25 7.54 17.90; H106 3.55 8.74 17.89; H107 0.82 6.46 16.60; H108 2.43 5.72 16.69; H109 1.39 5.41 15.31"}, {"state": "H(Me₂amd)", "formula": "C₄H₁₀N₂", "other_starts_relaxed_by_dft_lie_higher_by_eV": [0.05], "bonded_neighbours_Å": {"H1": "N2 1.00"}, "bader_charges_e": {"H1": 0.39, "N6": -1.24}}, {"state": "HF", "formula": "HF", "bonded_neighbours_Å": {"H1": "F2 0.92"}, "bader_charges_e": {"H1": 0.72, "F2": -0.72}}, {"state": "the surface without its Pb atom and 2 F", "formula": "Pb₂₆F₅₂", "other_starts_relaxed_by_dft_lie_higher_by_eV": [0.0, 0.25, 0.3, 0.65], "bonded_neighbours_Å": {"F50": "Pb20 2.33, Pb26 2.54, Pb12 2.54", "F45": "Pb12 2.37, Pb16 2.39, Pb5 2.52", "F58": "Pb25 2.28, Pb16 2.54, Pb19 2.54", "F63": "Pb26 2.42, Pb24 2.44", "Pb12": "F45 2.37, F35 2.44, F46 2.49, F50 2.54, F53 2.55, F48 2.58", "Pb26": "F53 2.32, F63 2.42, F42 2.43, F28 2.47, F50 2.54", "Pb16": "F45 2.39, F47 2.47, F58 2.54, F33 2.54, F48 2.55, F57 2.61", "Pb19": "F60 2.29, F57 2.37, F69 2.42, F62 2.50, F67 2.51, F58 2.54"}, "gap_eV": {"r²SCAN+rVV10": 4.49, "HSE06-D3(BJ)": 5.12}, "dipole_e_Å": 0.52, "positions_Å": "Pb12 6.17 8.35 10.04; Pb16 4.12 4.87 10.03; Pb19 6.11 3.58 13.36; Pb26 6.07 10.81 13.14; F45 4.17 7.19 10.60; F50 6.45 8.37 12.56; F58 3.92 4.55 12.54; F63 3.94 10.31 12.09"}, {"state": "Pb(Me₂amd)₂", "formula": "PbC₈H₁₈N₄", "bonded_neighbours_Å": {"Pb1": "N2 2.30, N21 2.30, N17 2.47, N6 2.48"}, "bader_charges_e": {"Pb1": 1.16, "N2": -1.29, "N6": -1.29, "N17": -1.29, "N21": -1.3}, "homo_lumo_gap_eV": {"r²SCAN+rVV10": 3.78, "HSE06-D3(BJ)": 4.37}, "positions_Å": "Pb1 7.13 10.80 10.59; N2 9.15 11.56 9.79; C3 10.50 11.67 10.27; C4 8.83 11.67 8.51; C5 9.85 12.12 7.50; N6 7.58 11.35 8.22; C7 7.03 11.52 6.90; H8 11.17 10.92 9.83; H9 10.94 12.66 10.08; H10 10.51 11.50 11.35; H11 10.28 13.08 7.80; H12 9.42 12.23 6.50; H13 10.67 11.40 7.45; H14 5.98 11.25 6.92; H15 7.09 12.55 6.53; H16 7.51 10.87 6.15; N17 8.53 9.20 11.86; C18 9.25 8.92 13.08; C19 8.35 8.27 10.95; C20 8.95 6.90 11.06; N21 7.59 8.64 9.92; C22 7.41 7.85 8.73; H23 8.78 8.14 13.69; H24 10.29 8.60 12.89; H25 9.30 9.82 13.68; H26 10.04 6.97 11.05; H27 8.64 6.24 10.26; H28 8.68 6.45 12.02; H29 6.85 8.44 8.00; H30 8.36 7.57 8.26; H31 6.84 6.93 8.91"}, {"state": "PbF₂", "formula": "PbF₂", "bonded_neighbours_Å": {"Pb1": "F2 2.04, F3 2.04"}, "bader_charges_e": {"Pb1": 1.42, "F3": -0.71}}]}, "notes_on_the_results": {"doubts": ["With a first anionic ligand this site rebuilds locally, which in three cases gained only 0.1 to 0.2 eV in r²SCAN+rVV10. The other methods probably differ mostly over that, and not over the exchange. The vacancy rebuilds likewise.", "Against the bulk crystal the vacancy costs 0.27 eV in r²SCAN+rVV10 but 0.74 in HSE06-D3(BJ), so its form may be peculiar to the former."]}, "run_times": ["r²SCAN+rVV10 relaxation in our DFT code, with the learned potential PET-MAD choosing the steps, 18 runs (78 to 109 atoms): 27 to 143 s each on 16 vCPUs (AMD EPYC, Intel Xeon).", "r²SCAN+rVV10 single point in our DFT code, with a search for lower electronic states, 18 runs (78 to 109 atoms): 44 to 276 s each on 16 vCPUs (AMD EPYC, Intel Xeon, Intel Xeon Platinum 8488C).", "search for low forms with the learned potential PET-MAD and D3(BJ), 7 runs (78 to 109 atoms): 880 to 4,477 s each on 16 vCPUs (AMD EPYC, Intel Xeon).", "search for low forms with the learned potential PET-MAD and D3(BJ) (81 atoms): 1,565 s on 32 vCPUs (AMD EPYC).", "rev-vdW-DF2 single point in our DFT code, with a search for lower electronic states, 5 runs (78 to 109 atoms): 28 to 112 s each on 16 vCPUs (AMD EPYC, Intel Xeon, Intel Xeon 6975P-C).", "RPBE single point in our DFT code, with a search for lower electronic states, 5 runs (78 to 109 atoms): 20 to 96 s each on 16 vCPUs (AMD EPYC, Intel Xeon).", "HSE06-D3(BJ) single point in our DFT code, with a search for lower electronic states (81 atoms): 15 s on one H200.", "ωB97M-V single point in our DFT code, with a search for lower electronic states (81 atoms): 24 s on one H200.", "HSE06-D3(BJ) single point in our DFT code, with a search for lower electronic states, 2 runs (95 to 109 atoms): 15 to 16 s each on one H100.", "ωB97M-V single point in our DFT code, with a search for lower electronic states, 2 runs (95 to 109 atoms): 33 to 34 s each on one H100.", "search for a molecule's low forms with the learned potential OrbMol-v2, 4 runs (2 to 31 atoms): 13 to 197 s each on 8 vCPUs (AMD EPYC).", "r²SCAN+rVV10 relaxation of a molecule in our DFT code, with the learned potential OrbMol-v2 choosing the steps, 5 runs (2 to 31 atoms): 12 to 170 s each on 16 vCPUs (AMD EPYC, Intel Xeon).", "r²SCAN+rVV10 single point of a molecule in our DFT code, with a search for lower electronic states, 4 runs (2 to 16 atoms): 32 to 47 s each on 8 vCPUs (AMD EPYC).", "rev-vdW-DF2 single point of a molecule in our DFT code, with a search for lower electronic states, 3 runs (2 to 16 atoms): 18 to 47 s each on 8 vCPUs (AMD EPYC).", "RPBE single point of a molecule in our DFT code, with a search for lower electronic states, 3 runs (2 to 16 atoms): 9 to 29 s each on 8 vCPUs (AMD EPYC).", "HSE06-D3(BJ) single point of a molecule in our DFT code, with a search for lower electronic states (16 atoms): 27 s on 16 vCPUs (AMD EPYC).", "ωB97M-V single point of a molecule in our DFT code, with a search for lower electronic states (16 atoms): 129 s on 16 vCPUs (AMD EPYC).", "HSE06-D3(BJ) single point of a molecule in our DFT code, with a search for lower electronic states, 2 runs (2 to 3 atoms): 19 to 27 s each on 8 vCPUs (AMD EPYC).", "ωB97M-V single point of a molecule in our DFT code, with a search for lower electronic states, 2 runs (2 to 3 atoms): 59 to 66 s each on 8 vCPUs (AMD EPYC).", "HSE06-D3(BJ) single point in our DFT code, with a search for lower electronic states, 2 runs (78 atoms): 215 to 240 s each on 16 vCPUs (AMD EPYC, Intel Xeon).", "ωB97M-V single point in our DFT code, with a search for lower electronic states, 2 runs (78 atoms): 527 to 696 s each on 16 vCPUs (AMD EPYC).", "r²SCAN+rVV10 single point of a molecule in our DFT code, with a search for lower electronic states (31 atoms): 183 s on 16 vCPUs (Intel Xeon).", "rev-vdW-DF2 single point of a molecule in our DFT code, with a search for lower electronic states (31 atoms): 34 s on 16 vCPUs (AMD EPYC).", "RPBE single point of a molecule in our DFT code, with a search for lower electronic states (31 atoms): 21 s on 16 vCPUs (AMD EPYC).", "HSE06-D3(BJ) single point of a molecule in our DFT code, with a search for lower electronic states (31 atoms): 13 s on one H100.", "ωB97M-V single point of a molecule in our DFT code, with a search for lower electronic states (31 atoms): 41 s on one H100.", "r²SCAN+rVV10 single point of the bulk crystal in our DFT code, with a search for lower electronic states (3 atoms): 4 s on 16 vCPUs (AMD EPYC).", "rev-vdW-DF2 single point of the bulk crystal in our DFT code, with a search for lower electronic states (3 atoms): 3 s on 16 vCPUs (AMD EPYC).", "RPBE single point of the bulk crystal in our DFT code, with a search for lower electronic states (3 atoms): 3 s on 16 vCPUs (AMD EPYC).", "HSE06-D3(BJ) single point of the bulk crystal in our DFT code, with a search for lower electronic states (3 atoms): 36 s on 16 vCPUs (AMD EPYC).", "ωB97M-V single point of the bulk crystal in our DFT code, with a search for lower electronic states (3 atoms): 15 s on one H200."]}